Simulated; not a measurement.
{"formula": "TlGd(PO4)2", "space_group": "I-4m2", "property": "electric field gradients and quadrupole couplings", "method": {"name": "r²SCAN", "program": "dft", "known_error": "In our tests on 74 crystals, none a known magnet or with a U, 83 quadrupole couplings lay typically 10% from the measured ones, but small ones can be far off, and in four salts with nearly degenerate d orbitals Fe's Mössbauer splittings were mostly 1.6 to 3 times too large."}, "notes": ["The gradients are for atoms at rest. Vzz is the tensor's principal value of largest size. A coupling is the size of eQVzz/h, for the isotope's tabulated quadrupole moment Q (Stone, IAEA, INDC(NDS)-0833, 2021). A site's number counts its element's sites in the structure's order.", "Spin–orbit coupling is left out, which can move the gradients at and beside Tl and Gd. In our tests it moved some heavy elements' by next to nothing, and Bi's in Bi₂Se₃ by over half.", "The gradient at Gd is less sure than the known error says: in our tests on three metals, Gd's was 0.4 to 1.6 times the measured one.", "We haven't compared a gradient at Tl with measurement, so the known error doesn't cover it.", "The gradients are those of the magnetic state, whose order, uneven filling of the orbitals or slight distortion can give a site a gradient or an asymmetry that the structure's symmetry forbids. Where it makes a site's atoms differ, the largest is given. An NQR line leaves out the hyperfine field of that order, which would split it.", "The remaining notes are on the crystal's structure and ground state.", "The gap in r²SCAN is typically 20 to 30% too narrow, by our tests.", "r²SCAN can choose the wrong magnetic order, or give one to a crystal that really has none."], "caution": "The crystal's structure or ground state is in some doubt; see the notes after the results.", "structure": {"cell": {"a": 6.972, "c": 6.039}, "sites": [["Tl", "2a", 0, 0, 0], ["Gd", "2c", 0, 0.5, 0.25], ["P", "2b", 0, 0, 0.5], ["P", "2d", 0, 0.5, 0.75], ["O", "8i", 0.1727, 0, 0.6607], ["O", "8i", 0.3274, 0, 0.0899]], "relaxed_in": "r²SCAN", "starting_structure": "a calculated one, made by putting other elements into a structure from the Materials Project or the Crystallography Open Database and relaxing it with the learned potential PET-OMat"}, "values": {"sites": {"Tl": {"Vzz_1e21_V_per_m2": -9.86, "asymmetry": 0.0}, "Gd": {"Vzz_1e21_V_per_m2": -9.76, "asymmetry": 0.0, "isotope": "155Gd", "quadrupole_coupling_size_MHz": 300, "highest_NQR_line_MHz": 150}, "P1": {"Vzz_1e21_V_per_m2": -1.04, "asymmetry": 0.0}, "P2": {"Vzz_1e21_V_per_m2": -0.83, "asymmetry": 0.0}, "O1": {"Vzz_1e21_V_per_m2": 9.14, "asymmetry": 0.51, "Vzz_axis": "towards a neighbouring P", "isotope": "17O", "quadrupole_coupling_size_MHz": 5.66, "highest_NQR_line_MHz": 1.62}, "O2": {"Vzz_1e21_V_per_m2": 10.4, "asymmetry": 0.29, "Vzz_axis": "towards a neighbouring P", "isotope": "17O", "quadrupole_coupling_size_MHz": 6.42, "highest_NQR_line_MHz": 1.9}}}, "ground_state": {"method": "r²SCAN", "program": "dft", "energy_above_hull_meV_per_atom": 26, "magnetic_order": "ferromagnetic", "kind_of_order_is_decided_in_this_method": false}, "notes_on_the_results": {"notes": ["By Löwdin's projections, O1's p orbital along the axis of Vzz holds 1.53 electrons, and the two across it 1.76 each on average; O2's p orbital along the axis of Vzz holds 1.52 electrons, and the two across it 1.77 each on average. These counts move charge from anions to cations, so they compare only between sites with like neighbours, and to about 0.03 electron. In our tests such counts followed large changes of a gradient, but not always those of about 10%.", "The remaining notes are on the crystal's structure and ground state.", "The magnetic order is undecided, since the lowest states are too close to rank with confidence."]}, "run_times": {"this_property": ["r²SCAN single point with electric field gradients (12 atoms, 256 k-points, spin-polarised): 43 s on 4 vCPUs (AMD EPYC).", "r²SCAN single point (12 atoms, 256 k-points, spin-polarised): 87 s on 4 vCPUs (Intel Xeon).", "Together these used 8.7 vCPU-minutes."]}}